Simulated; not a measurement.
{"formula": "Mg5TiIn2", "space_group": "Amm2", "property": "Bader charges", "method": {"name": "r²SCAN, with Bader's analysis of the density", "program": "our DFT code", "known_error": "In our tests on over 100 crystals, our DFT code's and VASP's mean charges of an element differed by 0.01 e in the median, and by about 0.3 e at most, in perchlorates, where our DFT code's match a calculation with all the electrons."}, "notes": ["Sites are numbered by element in the order of the structure's list, and are given only where an element's atoms differ by 0.05 e or more.", "A range is over the atoms of one site, which the magnetic order or its distortion makes unlike.", "A Bader charge is not an oxidation state: in a salt it's usually smaller, and in an alloy it also counts how the atoms share the space.", "Our own script averages the atoms' charges, and gives any maximum of the density on a bond between two like atoms of a non-metal or metalloid to those atoms.", "Electrons between the atoms, as in an electride, count as an atom's unless the density has a maximum there.", "The remaining notes are on the crystal's structure and ground state.", "r²SCAN can give a metal moments that are too large, or that the real one lacks, and can choose the wrong order."], "caution": "The crystal's structure or ground state is in some doubt; see the notes after the results.", "structure": {"cell": {"a": 4.945, "b": 6.212, "c": 11.045}, "sites": [["Mg", "2a", 0, 0, 0], ["Mg", "4d", 0, 0.2451, 0.2525], ["Mg", "4e", 0.5, 0.2481, 0.0903], ["Ti", "2b", 0.5, 0, 0.3416], ["In", "2a", 0, 0, 0.4992], ["In", "2b", 0.5, 0, 0.8374]], "relaxed_in": "r²SCAN", "starting_structure": "a calculated one from the Open Quantum Materials Database"}, "values": {"mean_charges_e": {"Mg": 1.24, "Ti": -0.1, "In": -3.05}, "charges_of_unlike_sites_e": {"Mg1": 1.24, "Mg2": 1.3, "Mg3": {"from": 1.16, "to": 1.21}}, "mean_basin_volumes_Å3": {"Mg": 9.4, "Ti": 24.3, "In": 49.2}}, "ground_state": {"method": "r²SCAN", "program": "our DFT code", "energy_above_hull_meV_per_atom": 38, "magnetic_order": "antiferromagnetic"}, "notes_on_the_results": {"notes": ["The remaining notes are on the crystal's structure and ground state.", "In its magnetic order, a distortion strains the crystal by up to 0.8% and shifts atoms by up to 0.03 Å, which is averaged out in the structure that is given."]}, "run_times": {"this_property": ["Our DFT code, r²SCAN single point with Bader charges (16 atoms, 288 k-points, spin-polarised): 61 s on 16 vCPUs (AMD EPYC)."]}}